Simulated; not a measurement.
{"property": "XPS core-level shifts at a defect", "host": "monoclinic ZrO₂", "formula": "ZrO2", "space_group": "P2_1/c", "defect": "C on a site of O next to C on a site of O", "symbol": "C_O–C_O(-2)", "charge": -2, "series": ["Core-level shifts of C in monoclinic ZrO₂", "Core-level shifts of the host's atoms around a guest on a site of O next to C on a site of O in monoclinic ZrO₂"], "method": "Every value is calculated by DFT, and not measured, in the plane-wave PAW program VASP 6.6.1. The cell has 144 sites, on a lattice from r²SCAN in our DFT code, with one mean-value k-point, a cutoff of 410 eV and the PAW files C, O and Zr_sv. The start is the lowest state of this charge in an earlier search of many sites, shapes and spins, in r²SCAN and HSE06. Its relaxation is in the meta-GGA r²SCAN, as a closed shell. That state's bonds, charges and core levels are used to choose at most three atoms, within 5.5 Å of the defect. On that structure, r²SCAN, the screened hybrid HSE06 and the GGA PBEsol give each one's binding energy as the difference of two total energies (ΔSCF), without and with a whole core hole. Its electron leaves the cell, the valence electrons relax, and the atoms and the other core electrons are held. The hole has no spin, and there is no spin–orbit coupling. Such an energy holds a constant of the PAW file, so only its shift is given, from a reference in the same supercell. Our own code aligns each cell with the perfect one by its far atoms' core levels, and takes out the potential of a charged defect's images, as Kumagai and Oba's point charges (Phys. Rev. B 89, 195205) in the crystal's calculated static permittivity. Bader charges are from critic2, with the smooth valence density summed in the whole density's basins, so they can differ from all-electron ones. The warm-ups start from neutral atoms' density, which in a charged cell draws a harmless warning from VASP's mixer (BRMIX).", "definitions": "A positive shift is to a higher binding energy. It's that between two peaks of one sample, with one Fermi level, in the limit of few defects. A defect that moves the Fermi level also moves all the peaks together, which isn't counted. A charged defect's own potential is counted, with no screening by free carriers or by a nearby defect of the other sign. The initial-state part is from the Kohn–Sham core level in the ground state, and the screening part is the rest, which is negative where the electrons screen the hole better than at the reference. The final state is the one that an SCF with a closed shell reached, and there are no satellites, widths or intensities. Few atoms lie beside a dilute defect, so a shift doesn't show that its peak could be seen. A small v is a vacancy.", "lab_check": "This method missed its lab check, whose mark was a mean miss of 25%. On 36 shifts of a host's atom with one or two known bonds changed, r²SCAN's mean miss was 0.63 eV, or 56% of the measured shifts' mean size (59% in HSE06 and 52% in PBEsol). Of the 34 that were measured at 0.3 eV or more, it gave 33 the right sign and 1 almost no shift, but it gave the smaller shift of Si–H in silicon the wrong sign. All are lines of O, C, Si, Ge or As, so no metal's line was checked, and none was measured at a lone defect in a bulk crystal. They are of the same bond at a surface, at an interface or in a film, where its strain, screening and charge differ. Our shift was too large in 13 of the 14 where our defect was charged (mostly O–H), and too small in 15 of the 22 where it was neutral. On 6 shifts between two forms of a guest, mostly in heavily doped or implanted samples, r²SCAN's mean miss was 2.55 eV (89%), with every sign right. Most of that miss is from two shifts in SiO₂ between forms of opposite charge, which it made about 2.5 times too large.", "known_error": "In our tests in r²SCAN, a cell about twice as large moved 35 shifts at 16 charged defects by a mean 0.02 eV (1.5% of their mean size) and at most 0.08, and 12 shifts at 6 neutral ones by a mean 0.04 eV (6%) and at most 0.15, at a deep defect in silicon. A cutoff of 600 eV with harder PAW files for the light elements moved 20 shifts by a mean 0.01 eV (0.7%). Like atoms' core levels in the perfect cells differ by up to 0.04 eV, and mostly by under 0.01, so a shift of under 0.1 eV means little. Searching 61 defects again, with three times the random moves, found a lower state at 7 of their 183 stable charges (4%).", "lines": [{"line": "C 1s", "atom": "C1", "which": "the defect's own C", "neighbours_in_r²SCAN": "1 C at 1.52 Å and 4 Zr at 2.13 to 2.29 Å", "Bader_charge_in_r²SCAN_e": -1.39, "against": "the line of C_i(+4) in the same crystal", "note": "With the hole in the reference the lowest empty level lies only 0.03 eV in r²SCAN and 0.03 eV in PBEsol above the highest filled one, at this k-point. So some charge may have fallen towards that hole, or another final state may lie close by, and this shift is less sure.", "shift_eV": {"r²SCAN": -10.51, "HSE06": -10.97, "PBEsol": -9.68}, "agreement_between_methods": "The three methods agree on the sign. They span 1.29 eV, or 12% of their mean size.", "parts_in_r²SCAN_eV": {"initial_state": -9.03, "screening": -1.48}, "alignment_and_images_included_in_r²SCAN_eV": -1.0, "reference_sites_in_r²SCAN": [{"neighbours": "3 O at 1.28 to 1.29 Å and 3 Zr at 2.48 to 2.87 Å", "Bader_charge_e": 2.27}]}, {"line": "C 1s", "atom": "C2", "which": "the defect's own C", "neighbours_in_r²SCAN": "1 C at 1.52 Å and 4 Zr at 2.14 to 2.73 Å", "Bader_charge_in_r²SCAN_e": -1.3, "against": "the line of C_i(+4) in the same crystal", "note": "With the hole in the reference the lowest empty level lies only 0.03 eV in r²SCAN and 0.03 eV in PBEsol above the highest filled one, at this k-point. So some charge may have fallen towards that hole, or another final state may lie close by, and this shift is less sure.", "shift_eV": {"r²SCAN": -10.53, "HSE06": -10.98, "PBEsol": -9.68}, "agreement_between_methods": "The three methods agree on the sign. They span 1.30 eV, or 13% of their mean size.", "parts_in_r²SCAN_eV": {"initial_state": -8.95, "screening": -1.58}, "alignment_and_images_included_in_r²SCAN_eV": -1.0, "reference_sites_in_r²SCAN": [{"neighbours": "3 O at 1.28 to 1.29 Å and 3 Zr at 2.48 to 2.87 Å", "Bader_charge_e": 2.27}]}, {"line": "Zr 3d", "atom": "Zr3", "which": "the Zr whose bonds the defect changes most, or one of several such, which is on or near a site of its own, 2.1 Å from the nearest part of the defect", "neighbours_in_r²SCAN": "5 O at 2.04 to 2.51 Å and 2 C at 2.13 to 2.19 Å", "Bader_charge_in_r²SCAN_e": 2.37, "against": "the line of Zr in the perfect crystal", "note": "With the hole the far atoms feel only part of the charge that they do of a hole in the perfect crystal (71% in r²SCAN and 73% in PBEsol). So some charge may have fallen towards that hole, or another final state may lie close by, and this shift is less sure.", "shift_eV": {"r²SCAN": -2.17, "HSE06": -2.31, "PBEsol": -2.0}, "agreement_between_methods": "The three methods agree on the sign. They span 0.31 eV, or 14% of their mean size.", "parts_in_r²SCAN_eV": {"initial_state": -1.65, "screening": -0.52}, "alignment_and_images_included_in_r²SCAN_eV": -0.28, "reference_sites_in_r²SCAN": [{"neighbours": "7 O at 2.05 to 2.27 Å", "Bader_charge_e": 2.66}]}], "structure_in_r²SCAN": {"shape": "One C lies 0.50 Å from a 4-fold site of O, with 1 C at 1.52 Å, 4 Zr at 2.13 to 2.29 Å and 1 O at 2.72 Å. One C lies 0.67 Å from a 3-fold site of O, with 1 C at 1.52 Å, 4 Zr at 2.14 to 2.73 Å and 1 O at 2.67 Å. Those two atoms are 1.52 Å apart. The site of O that holds C is of kind 1 of 2, which has 4 Zr at 2.15 to 2.27 Å in the perfect crystal. The site of O that holds C is of kind 2 of 2, which has 3 Zr at 2.05 to 2.16 Å in the perfect crystal.", "largest_force_eV_per_Å": 0.04, "triplet_above_the_closed_shell_at_this_structure_and_k_point_eV": 1.56, "nearest_and_most_shifted_atoms": {"columns": "atom, x, y and z (Å from the defect's middle), Bader charge (e), and initial-state shift (eV; C 1s, O 1s and Zr 3d) from its own site in the perfect crystal, or for one of the defect's own atoms from its reference", "rows": ["C1 0.595 0.289 0.373 -1.39 -9.03", "C2 -0.595 -0.288 -0.373 -1.30 -8.95", "Zr3 -0.560 -0.864 1.739 +2.37 -1.65", "Zr4 -2.560 -1.078 -0.673 +2.41 -0.80", "Zr5 -0.028 1.563 -1.300 +2.43 -1.35", "Zr6 1.626 1.715 1.790 +2.54 -0.45", "Zr7 1.957 -1.195 -0.719 +2.53 -0.60", "O8 0.621 -2.565 0.324 -1.34 -0.58", "O9 0.600 3.000 0.183 -1.36 -0.38", "O10 1.574 0.296 -2.263 -1.36 -0.48", "O11 -2.299 -1.857 1.225 -1.30 -0.17", "O12 0.649 0.248 3.228 -1.36 -0.25", "O13 -1.793 -2.821 -1.438 -1.31 -0.34", "O14 -0.817 0.789 -3.185 -1.32 -0.34", "O15 -1.762 0.686 2.317 -1.30 -0.37", "O16 -1.837 2.508 -1.481 -1.32 -0.22", "O17 3.338 -2.744 -1.463 -1.31 -0.49", "O18 -4.582 -2.375 0.278 -1.35 -0.65", "O19 -4.135 -2.340 -2.429 -1.35 -0.55"]}, "references": {"C_i(+4)": "One C lies between the sites, with 3 O at 1.28 to 1.29 Å and 3 Zr at 2.48 to 2.87 Å."}, "primitive_cell_Å": ["5.1534 0.0000 -0.0098", "0.0000 5.2249 0.0000", "-0.8617 0.0000 5.2606"], "supercell_matrix": [[-1, -2, -1], [1, -2, 1], [-2, 1, 1]], "nearest_image_Å": 12.5}, "run_times": ["r²SCAN relaxation in VASP, with core levels and a triplet's single point, 2 runs (144 to 145 atoms): 816 to 1,075 s each on 16 vCPUs (AMD EPYC).", "r²SCAN relaxation of the perfect cell in VASP, with core levels and Bader charges (144 atoms): 405 s on 16 vCPUs (AMD EPYC).", "r²SCAN single point in VASP, and its Bader charges in critic2, 3 runs (144 to 145 atoms): 206 to 344 s each on 16 vCPUs (AMD EPYC, Intel Xeon).", "r²SCAN single points without a core hole and with each, in VASP, from a semilocal warm-up, 4 runs (144 to 145 atoms): 577 to 824 s each on 16 vCPUs (AMD EPYC, Intel Xeon).", "HSE06 single point without a core hole, in VASP, from a semilocal warm-up, 3 runs (144 to 145 atoms): 909 to 1,571 s each on 16 vCPUs (AMD EPYC).", "HSE06 single point with a core hole, in VASP, from a semilocal warm-up, 7 runs (144 to 145 atoms): 1,052 to 1,860 s each on 16 vCPUs (AMD EPYC, Intel Xeon).", "PBEsol single points without a core hole and with each, in VASP, from a semilocal warm-up, 4 runs (144 to 145 atoms): 239 to 677 s each on 16 vCPUs (AMD EPYC, Intel Xeon).", "PBEsol single point without a core hole, in VASP, from a semilocal warm-up (144 atoms): 140 s on 16 vCPUs (AMD EPYC)."]}